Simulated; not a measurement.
{"formula": "BaCrSeO6", "space_group": "C2", "property": "band gap", "method": {"name": "HSE06, without phonons or spin–orbit coupling", "program": "dft", "known_error": "In our tests on 44 magnetic insulators of 3d metals, HSE06 missed the measured gap, mostly an edge of absorption, by 0.7 eV on average, and was usually too wide."}, "notes": ["Whether the gap is direct is judged in the zone of the magnetic cell, which is twice as large as the crystal's primitive cell and folds its bands.", "Excitations within a partly filled d shell can absorb light far below this gap.", "The remaining notes are on the crystal's structure and ground state.", "r²SCAN can choose the wrong magnetic order, or give one to a crystal that really has none."], "structure": {"cell": {"a": 5.05, "b": 8.49, "c": 5.776, "beta": 91.51}, "sites": [["Ba", "2a", 0, 0, 0], ["Cr", "2b", 0, 0.6727, 0.5], ["Se", "2b", 0, 0.3296, 0.5], ["O", "4c", 0.1106, 0.4887, 0.68], ["O", "4c", 0.183, 0.1935, 0.6797], ["O", "4c", 0.2078, 0.8007, 0.6839]], "relaxed_in": "r²SCAN", "starting_structure": "a calculated one from the Alexandria database"}, "values": {"band_gap_eV": 2.89, "gap_type": "direct", "least_direct_gap_eV": 2.89}, "ground_state": {"method": "r²SCAN", "program": "dft", "energy_above_hull_meV_per_atom": 149, "band_gap_eV": 0.97, "magnetic_order": "antiferromagnetic"}, "run_times": {"this_property": ["HSE06 single point with band energies (18 atoms, 32 k-points, bands at 2 k-points, spin-polarised): 97 s on 16 vCPUs (AMD EPYC)."]}}